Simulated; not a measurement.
{"formula": "Rb2CaThO4", "space_group": "P2/m", "property": "band gap", "method": {"name": "HSE06, without phonons or spin–orbit coupling, but for the values that name the coupling", "program": "dft", "known_error": "In our tests on crystals other than halides to which it gave 4 to 6 eV, HSE06 missed 14 measured band gaps by 0.4 eV on average, nearly always too narrow, and 28 edges of absorption by as much, either way."}, "notes": ["The change that spin–orbit coupling makes to the gap is from HSE06 made self-consistent with it.", "Coordinates of k are in the reciprocal axes of the conventional cell."], "values": {"band_gap_eV": 4.59, "gap_type": "indirect", "valence_top_at": "zone-boundary point k = (0.5, 0.5, −0.5)", "conduction_bottom_at": "Γ", "least_direct_gap_eV": 4.69, "least_direct_gap_at": "Γ", "band_gap_with_spin_orbit_eV": 4.44, "least_direct_gap_with_spin_orbit_eV": 4.59}, "structure": {"cell": {"a": 6.174, "b": 3.662, "c": 6.846, "beta": 107.6}, "sites": [["Rb", "1a", 0, 0, 0], ["Rb", "1e", 0.5, 0.5, 0], ["Ca", "1f", 0, 0.5, 0.5], ["Th", "1g", 0.5, 0, 0.5], ["O", "2m", 0.2422, 0, 0.6782], ["O", "2n", 0.2836, 0.5, 0.3184]], "relaxed_in": "r²SCAN", "starting_structure": "a calculated one from the Alexandria database"}, "ground_state": {"method": "r²SCAN", "program": "dft", "energy_above_hull_meV_per_atom": 22, "band_gap_eV": 3.65, "band_gap_with_spin_orbit_eV": 3.52, "magnetic_order": "none"}, "run_times": {"this_property": ["HSE06 single point with band energies, 2 runs (8 atoms, 45 k-points): 8 s (bands at 7 k-points) and 8 s (bands at 1 k-point) on 16 vCPUs (Intel Xeon).", "HSE06+SOC single point with band energies (8 atoms, 45 k-points, bands at 1 k-point): 26 s on 16 vCPUs (AMD EPYC).", "Together these used 11 vCPU-minutes."]}}